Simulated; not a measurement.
{"formula": "La6FeAu2", "space_group": "P2_1/c", "property": "orbital make-up of the electronic states", "method": {"name": "r²SCAN, with Löwdin's projections of the states", "program": "our DFT code", "known_error": "In our tests on 61 crystals, our DFT code and VASP agreed within 0.05 eV on a centre and 1 point on a share nine times in ten, but another choice of orbitals often changes a share by 10 to 60% of itself, and typically moves a centre by 0.1 eV, or by 0.3 for an early metal's d and 0.7 for a metal's p."}, "notes": ["Our DFT code projects the states on free atoms' orbitals, made orthogonal by Löwdin's method, and our own script averages over energy, so counts and shares are approximate.", "A shell's centre is the mean energy of the middle 80% of its filled states, over all its element's atoms, and its marks are the means around their 10% and 90% points. Its count includes its share of the bonds, so a formally empty shell has one too.", "Energies are from the Fermi level, and states are counted down to −12 eV, or −17 for La 5d. A shell may have gaps between its marks, so its centre is a mean and needn't be a level. Weight in a distant band can pull a mark far out, and the centre too.", "Densities of states are of both spins, and are converged to about 5%, except beside narrow peaks and in dips. Those at the Fermi level are averaged over about 0.1 eV, so beside a steep edge they take in its tail.", "The rest of the states lies in shells that aren't named, such as most elements' outer s, or in no orbital, as between the atoms. Most metals' empty p shells aren't projected on, so their neighbours' counts and shares take in part of that weight.", "The d shell of La is wide enough to take in part of the neighbours' states, so its weight in the filled states and at the Fermi level can be too high.", "The f shell of La is empty in the free atom, so its count is mixed in from other states, and its weight in the filled states and at the Fermi level depends much on the projection.", "These states are calculated without spin–orbit coupling, which would split Au 5d.", "The remaining notes are on the crystal's structure and ground state.", "r²SCAN puts the magnetic metals Cr, Fe and Co too low in energy beside many of their compounds, so one that has been made can seem unstable, most of all where that element is among its competing phases."], "structure": {"cell": {"a": 7.111, "b": 7.515, "c": 12.356, "beta": 121.66}, "sites": [["La", "4e", 0.1239, 0.028, 0.2491], ["La", "4e", 0.2489, 0.6977, 0.0649], ["La", "4e", 0.3459, 0.1884, 0.0531], ["Fe", "2a", 0, 0, 0], ["Au", "4e", 0.3092, 0.0911, 0.7661]], "relaxed_in": "r²SCAN", "starting_structure": "a calculated one from the Alexandria database"}, "values": {"filled_shells": {"La 5d": {"electrons_per_atom": 2.2, "centre_eV": -1.4, "lower_mark_eV": -4.2, "upper_mark_eV": -0.2}, "La 4f": {"electrons_per_atom": 0.2, "centre_eV": -1.32, "lower_mark_eV": -4.3, "upper_mark_eV": -0.1}, "Fe 3d": {"electrons_per_atom": 7.0, "centre_eV": -1.57, "lower_mark_eV": -1.9, "upper_mark_eV": -0.9}, "Au 5d": {"electrons_per_atom": 9.5, "centre_eV": -4.99, "lower_mark_eV": -5.1, "upper_mark_eV": -4.8}}, "states_at_the_fermi_level_per_eV_per_atom": 1.03, "mean_states_per_eV_per_atom_in_ranges_from_the_fermi_level": {"−1.5 to 0 eV": 1.03, "−0.3 to 0 eV": 1.13, "0 to 0.3 eV": 0.95, "0 to 1.5 eV": 1.39}, "shares_at_the_fermi_level_percent": {"La 5d": 69, "La 4f": 7, "Fe 3d": 7, "Au 5d": 1, "the rest": 16}, "states_at_the_fermi_level_per_eV_per_atom_of_its_element": {"La 5d": 1.06, "La 4f": 0.11, "Fe 3d": 0.62, "Au 5d": 0.051}}, "ground_state": {"method": "r²SCAN", "program": "our DFT code", "energy_above_hull_meV_per_atom": 100, "magnetic_order": "none"}, "notes_on_the_results": {"notes": ["Within 1.5 eV of the Fermi level the density of states, per eV and atom and averaged over about 0.1 eV, is highest (1.85) at the upper end of that range. Within 1.5 eV of the Fermi level it is lowest (0.72) at −0.70 eV."]}, "run_times": {"this_property": ["Our DFT code, r²SCAN single point with density of states (18 atoms, 100 k-points, 630-point k-mesh for the density of states): 98 s on 16 vCPUs (AMD EPYC)."]}}